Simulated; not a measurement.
{"formula": "In(TeO3)Br", "space_group": "P2_1/c", "property": "large polarons", "method": {"name": "r²SCAN+rVV10, by Fröhlich's model and Feynman's solution of it, from the band masses, the Born charges and the vibrations at Γ, with the response to a field in r²SCAN", "program": "dft", "known_error": "In our tests on six simple semiconductors and halides, the electrons' coupling lay within 20% of the value that follows from measurements in five (listed by Devreese, arXiv:cond-mat/0004497) and was half of it in CuCl (whose measured phonon we took from memory), and holes, edges of d or f bands and compounds of Pb, Bi or Po weren't tested."}, "notes": ["Spin–orbit coupling is left out. Where an edge is made of the levels of In or Te or Br, other than s levels, it can change that carrier's mass severalfold, and the other values change with the mass.", "Masses are in electron masses, at the polar phonons' energy from each band edge, and α is the Fröhlich coupling. The model leaves out short-range forces, which can trap a carrier whatever its α.", "Here k is in the reciprocal vectors of the cell that is given.", "The remaining notes are on the crystal's structure and ground state.", "The gap in r²SCAN+rVV10 is typically 20 to 30% too narrow, by our tests."], "structure": {"cell": {"a": 8.557, "b": 6.874, "c": 7.219, "beta": 103.05}, "sites": [["In", "4e", 0.1714, 0.2496, 0.2963], ["Te", "4e", 0.196, 0.7281, 0.5526], ["Br", "4e", 0.414, 0.2081, 0.6127], ["O", "4e", 0.0298, 0.2141, 0.5083], ["O", "4e", 0.1733, 0.5552, 0.7498], ["O", "4e", 0.176, 0.5544, 0.3444]], "relaxed_in": "r²SCAN+rVV10", "starting_structure": "a calculated one from the Materials Project"}, "values": {"electron_frohlich_coupling": null, "electron_polaron_binding_meV": null, "electron_polaron_mass_m_e": null, "hole_frohlich_coupling": 5.53, "hole_polaron_binding_meV": null, "hole_polaron_mass_m_e": null, "mean_longitudinal_polar_phonon_meV": 40}, "ground_state": {"method": "r²SCAN+rVV10", "program": "dft", "energy_above_hull_meV_per_atom": 0, "magnetic_order": "none"}, "notes_on_the_results": {"notes": ["ε∞ is 4.37 and ε₀ is 13.3, and 1/ε∞ − 1/ε₀, as a mean over directions, is 0.150. The longitudinal polar modes that screen most lie between 12 and 95 meV. One mean stands for them only roughly.", "Electrons, at the zone-boundary point k = (0.5, 0, 0): the conductivity mass is 0.57, and α uses ⟨√m⟩² = 0.91, over 2 bands. Summed over the polar modes, α is 2.82, and with a mean phonon of 40 meV the length √(ħ/2mω) is 10.3 Å. The polaron is bound by 117 meV, and its mass is 1.1. With the band's anisotropy, the coupling adds to the polaron's mass, to first order, as α = 3.33 would in a round band. The bands' mixing, which is left out, would make the polaron heavier. By direction and band, the masses run from about 0.35 to 2.4 or more, so one mass stands for them only roughly. The conductivity mass and the polaron's mass are unsure, since they depend on how the band is interpolated and averaged between the calculated directions. None of these numbers for the electrons counts as a value, since in r²SCAN+rVV10 another valley at a point near k = (0.01, 0, 0.05), or a flat stretch of the band, lies within 0.05 eV of their edge, and the model leaves that out.", "Holes, at Γ: the conductivity mass is 3.1, and α uses ⟨√m⟩² = 3.6. Summed over the polar modes, α is 5.53, and with a mean phonon of 40 meV the length √(ħ/2mω) is 5.1 Å. The polaron is bound by 244 meV, and its mass is 29. With the band's anisotropy, the coupling adds to the polaron's mass, to first order, as α = 7.22 would in a round band. By direction and band, the masses run from about 1.7 to 26 or more, so one mass stands for them only roughly. The polaron's binding and mass count as no value, since so strongly coupled a carrier may well trap itself and hop, which a large polaron's model doesn't describe. Many carriers would lie further from the edge than the band was followed, so the conductivity mass and the polaron's mass are rough.", "Each band within 0.12 eV of an edge is calculated out to 0.4 Å⁻¹ from it, and interpolated smoothly between the calculated directions. The conductivity mass is from the carriers' mean squared speed in those bands, by Boltzmann's weights. Their kT is set to two fifths of the phonons' energy, so that a parabolic band's current would be carried at that energy.", "For the coupling and the range of masses, a band is taken as a parabola in each direction, which understates α and the polaron's mass where it flattens further out. Where it doesn't reach the phonons' energy, the parabola is fitted where it comes nearest to that, and is rough. In the coupling, a split-off band counts by its Boltzmann factor at 300 K, or is left out if it's over 0.04 eV away and flat in some direction. A polaron's mass is the conductivity mass times the factor that Feynman's whole solution gives for the ellipsoid that best fits its band."]}, "run_times": {"this_property": ["r²SCAN+rVV10 finite-difference Γ-point phonons with their ground state (24 atoms, 24 k-points): 3.8 min on 16 vCPUs (AMD EPYC).", "r²SCAN DFPT permittivity and Born charges with their ground state (24 atoms, 24 k-points, further k-points of its own for the field's response): 32 s on 16 vCPUs (AMD EPYC).", "r²SCAN+rVV10 single point with band energies, 4 runs (24 atoms, 24 k-points): from 7 s (bands at 10 k-points) to 27 s (bands at 105 k-points) on 16 vCPUs (AMD EPYC), summing to 62 s.", "Together these used 86 vCPU-minutes."]}}